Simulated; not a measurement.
{"formula": "RbThTe2Cl", "space_group": "P2_1/m", "property": "spin–orbit splittings at the band edges", "method": {"name": "r²SCAN with spin–orbit coupling", "program": "dft", "known_error": "In our tests on 11 semiconductors with no atom heavier than tellurium, r²SCAN's split-off energies were typically 5% under the measured ones (in Carrier and Wei, arXiv:cond-mat/0403409), while its gaps are usually too narrow, and its spin splittings have had only one test against measurement (Sakano et al., arXiv:1205.3005)."}, "notes": ["The bands, and so the gap, were made self-consistent with spin–orbit coupling, with no atom moved.", "The crystal has an inversion, which with time reversal keeps every level twofold, so no band's spins are split.", "Coordinates of k are in the reciprocal axes of the conventional cell.", "The remaining notes are on the crystal's structure and ground state.", "The gap in r²SCAN+rVV10 is typically 20 to 30% too narrow, by our tests."], "structure": {"cell": {"a": 9.281, "b": 4.558, "c": 9.836, "beta": 105.24}, "sites": [["Rb", "2e", 0.223, 0.25, 0.3095], ["Th", "2e", 0.3305, 0.25, 0.8179], ["Te", "2e", 0.6401, 0.25, 0.3832], ["Te", "2e", 0.682, 0.25, 0.9585], ["Cl", "2e", 0.0328, 0.25, 0.7393]], "relaxed_in": "r²SCAN+rVV10", "starting_structure": "a calculated one from the Alexandria database"}, "values": {"r²SCAN_gap_without_the_coupling_eV": 2.0, "r²SCAN_gap_with_the_coupling_eV": 1.92, "valence_top_at": "zone-boundary point k = (0.5, 0, −0.5)", "conduction_bottom_at": "zone-boundary point k = (0.5, 0, 0)", "valence_spin_splitting_meV": 0, "valence_spin_splitting_coefficient_α_eV_Å": 0, "conduction_spin_splitting_meV": 0, "conduction_spin_splitting_coefficient_α_eV_Å": 0}, "ground_state": {"method": "r²SCAN+rVV10", "program": "dft", "energy_above_hull_meV_per_atom": 29, "magnetic_order": "none"}, "notes_on_the_results": {"notes": ["Without the coupling, neither edge is a threefold level that lies clear of the other bands, so no split-off energy is given."]}, "run_times": {"this_property": ["r²SCAN single point, 2 runs (10 atoms): 19 s (30 k-points) and 34 s (100 k-points) on 4 vCPUs (Intel Xeon).", "r²SCAN single point with band energies (10 atoms, 30 k-points, bands at 69 k-points): 21 s on 16 vCPUs (Intel Xeon).", "r²SCAN single point with band energies (10 atoms, 30 k-points, bands at 25 k-points): 29 s on 4 vCPUs (Intel Xeon).", "r²SCAN+SOC single point with band energies (10 atoms, 30 k-points, with a search for the band edges over many further k-points): 22 s on 16 vCPUs (Intel Xeon).", "Together these used 17 vCPU-minutes."]}}